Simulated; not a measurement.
{"formula": "Ce(HCO2)3", "space_group": "R3m", "property": "piezoelectric response", "method": {"name": "r²SCAN+U (U = 1 eV on Ce), from the Berry phases and stresses of strained cells, the Born charges and the vibrations at Γ, at 0 K, with those charges from Berry phases, and with the electronic permittivity in HSE06, in its magnetic order and averaged over that order's domains", "program": "dft", "known_error": "In our tests of r²SCAN on three crystals like wurtzite, d₃₃ was 2 to 20% from the measured one, and a soft crystal's coefficients, or those whose electrons' and atoms' parts largely cancel, can be much further off; none of those tests was on a magnet."}, "notes": ["Perturbation theory here doesn't take r²SCAN with spin, so the electronic permittivity, on which k² and g rest in part, is HSE06's. In our tests HSE06's electronic permittivity was 5% below the measured one in MnO, and 7 to 25% below PBEsol+U's in four oxides. The H nuclei's zero-point motion is left out, and can change the response greatly where a hydrogen bond is short or a group of atoms turns easily.", "The coefficients are the independent ones of one structural domain, in Voigt's notation, with x along a and y in the plane of a and b. e is for a held strain, and d for a free crystal. Both change sign in the inverted crystal.", "The remaining notes are on the crystal's structure and ground state.", "In our tests on UO₂, CeO₂ and CeF₃, the gap in r²SCAN+U was about 1 to 3 eV too narrow (against the measured gaps in Chen and Kaltsoyannis, J. Phys. Chem. C 126, 11426, 2022; Lukens et al., Chemical Science, 2023; and Itoh et al., Journal of Luminescence, 2009).", "r²SCAN+U can choose the wrong magnetic order, or give one to a crystal that really has none."], "caution": "The crystal's structure or ground state is in some doubt; see the notes after the results.", "values": {"largest_longitudinal_e_C_per_m2": 0.39, "largest_longitudinal_d_pC_per_N": 6.5, "largest_shear_d_pC_per_N": 12.6, "size_of_hydrostatic_d_pC_per_N": 2.4, "largest_longitudinal_g_mV_m_per_N": 90.7, "largest_thickness_coupling_k2_percent": 2.0, "largest_shear_thickness_coupling_k2_percent": 4.3, "largest_clamped_film_e31f_C_per_m2": 0.38, "largest_harvesting_figure_GPa": 2.0, "e_C_per_m2": {"e15": -0.18, "e22": 0.18, "e31": -0.06, "e33": -0.39}, "d_pC_per_N": {"d15": -8.9, "d22": 4.5, "d31": 0.7, "d33": -3.9}, "elastic_constants_GPa": {"C11": 125, "C12": 65.8, "C13": 51.5, "C33": 118, "C44": 28.8, "C14": -8.9}}, "structure": {"cell": {"a": 10.676, "c": 4.128}, "sites": [["Ce", "3a", 0, 0, 0], ["H", "9b", 0.1617, 0.8383, 0.461], ["C", "9b", 0.1804, 0.8196, 0.2085], ["O", "9b", 0.1345, 0.8655, 0.9859], ["O", "9b", 0.2482, 0.7518, 0.1637]], "relaxed_in": "r²SCAN+U (U = 1 eV on Ce)", "starting_structure": "a measured one from the Crystallography Open Database"}, "ground_state": {"method": "r²SCAN+U", "program": "dft", "energy_above_hull_meV_per_atom": 121, "magnetic_order": "ferromagnetic", "kind_of_order_is_decided_in_this_method": false}, "notes_on_the_results": {"notes": ["The longitudinal e is largest in size along c, at −0.39 C/m². Of that, +0.08 comes from the electrons with the atoms held, and −0.47 from the atoms' shifts.", "A plate's most nearly longitudinal thickness vibration has a coupling k² of up to 2.0%, with the plate's normal along c. Along it, the static permittivity with the cell held is 6.8, and the stiffness against stretching is 118 GPa. A shear thickness vibration's k² is up to 4.3%, with the normal along a. Its motion is along (x, y, z) = (0.00, 0.69, 0.73), with an e of 0.26 C/m² in size and a stiffness at zero field of 20.3 GPa. The static permittivity along that normal is 8.0.", "In a film that its substrate holds in the plane, the transverse coefficient e₃₁,f, which is the charge on its faces for a stretch in the plane, is up to 0.38 C/m² in size, with the film's normal along (x, y, z) = (0.00, −0.99, 0.11). With that normal, e₃₁,f is +0.38 C/m² for a stretch along (x, y, z) = (1.00, 0.00, 0.00), against +0.12 for one across that. Of the +0.38, −0.45 comes from the electrons with the atoms held, and +0.83 from the atoms' shifts, to which the vibration at 219 cm⁻¹ (52% O, 24% Ce and 15% C, by kinetic energy) gives +0.56. The harvesting figure e₃₁,f²/ε is up to 2.0 GPa, with the normal along (x, y, z) = (0.00, −0.99, 0.13), where the film's relative permittivity is 8.2.", "In size, the largest longitudinal d is 6.5 pC/N, along (x, y, z) = (0.00, −0.89, 0.46). The largest voltage coefficient g of a plate with electrodes on its faces, which is d over the free crystal's permittivity, both along its normal, is 90.7 mV m/N, along (x, y, z) = (0.00, −0.85, 0.52). The largest shear coefficient of any cut is 12.6 pC/N in size, with the field along a, and the shear in a plane that contains the field. The hydrostatic coefficient, which is the polarisation that an equal pressure on all sides gives, is 2.4 pC/N in size. For a field along the polar axis, in whichever sense gives the larger result, the least of the three principal strain coefficients is −0.7 pC/N. That is no further from zero than its error of 0.8 pC/N, so its sign isn't settled.", "For comparison, the crystal was relaxed again and calculated wholly in PBEsol, with a U of 4 eV on Ce. Its volume there is 1.2% smaller. Its gap on the k-mesh is then 3.25 eV. That gives a largest longitudinal e of 0.41 C/m² and d of 5.9 pC/N. That relaxation, and any run in PBEsol with phonons or Berry phases, count in this record's times, but not in its values.", "The remaining notes are on the crystal's structure and ground state.", "The magnetic order is undecided, since the lowest states are too close to rank with confidence.", "The gap depends on the order: in r²SCAN+U and on the same k-points, another state, with opposed spins and no net moment, has a gap that is 0.07 eV wider."]}, "run_times": {"this_property": ["r²SCAN+U finite-difference Γ-point phonons with their ground state (13 atoms, 112 k-points, spin-polarised): 8.0 min on 16 vCPUs (AMD EPYC).", "r²SCAN+U single point with Berry-phase polarisation, 31 runs (13 atoms, spin-polarised): from 39 s (6×6×6 k-mesh) to 3.6 min (7×7×7 k-mesh) on 16 vCPUs, summing to 46 min.", "r²SCAN+U single point with Berry-phase polarisation (13 atoms, 6×6×6 k-mesh, spin-polarised): 75 s on 4 vCPUs (Intel Xeon).", "HSE06 single point (13 atoms, 54 k-points, spin-polarised): 2.4 min on 16 vCPUs (Intel Xeon).", "HSE06 DFPT permittivity and Born charges with their ground state (13 atoms, 54 k-points, spin-polarised): 6.1 min on 16 vCPUs (AMD EPYC).", "PBEsol+U single point, 4 runs (13 atoms, spin-polarised): from 5 s (54 k-points, light settings) to 42 s (112 k-points) on 4 vCPUs, summing to 64 s.", "PBEsol+U single point (13 atoms, 112 k-points, spin-polarised): 32 s on 16 vCPUs (Intel Xeon).", "PBEsol+U search for the lowest filling of the orbitals, 2 runs (13 atoms, 20 k-points, spin-polarised, light settings): 4 to 32 s each on 4 vCPUs (AMD EPYC).", "PBEsol+U relaxation, 2 runs (13 atoms, spin-polarised): 27 s (320 k-points, 2 steps) and 70 s (112 k-points, 14 steps) on 16 vCPUs.", "PBEsol+U single point with band energies (13 atoms, 320 k-points, bands at 80 k-points, spin-polarised): 23 s on 16 vCPUs (Intel Xeon).", "PBEsol+U single point with band energies (13 atoms, 320 k-points, bands at 10 k-points, spin-polarised): 25 s on 4 vCPUs (AMD EPYC).", "PBEsol+U DFPT Γ-point phonons, permittivity and Born charges with their ground state (13 atoms, 112 k-points, spin-polarised): 3.0 min on 16 vCPUs (AMD EPYC).", "PBEsol+U single point with Berry-phase polarisation (13 atoms, 6×6×6 k-mesh, spin-polarised): 38 s on 4 vCPUs (Intel Xeon).", "PBEsol+U single point with Berry-phase polarisation, 4 runs (13 atoms, 6×6×6 k-mesh, spin-polarised): 25 to 57 s each on 16 vCPUs, summing to 2.7 min.", "Together these used 19 vCPU-hours."]}}